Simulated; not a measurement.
{"formula": "SrIn2S4", "space_group": "Fddd", "property": "band gap under pressure", "method": {"name": "r²SCAN+rVV10, from cells of slightly less and more volume with the shape and atoms relaxed, at 0 K", "program": "dft", "known_error": "In our tests of r²SCAN on nine mostly stiff crystals without moments, the gap's dE/d ln V was on average 1.0 eV from the measured one and its dE/dP 7 meV per GPa, though a soft crystal's error per GPa can be many times that."}, "notes": ["The remaining notes are on the crystal's structure and ground state.", "The gap in r²SCAN+rVV10 is typically 20 to 30% too narrow, by our tests."], "values": {"gap_slope_with_pressure_meV_per_GPa": 34.7, "gap_slope_with_log_volume_eV": -1.39, "least_direct_gap_slope_with_log_volume_eV": -1.44, "hydrostatic_bulk_modulus_GPa": 40.1}, "structure": {"origin_choice": 2, "cell": {"a": 13.066, "b": 20.901, "c": 21.098}, "sites": [["Sr", "8a", 0.125, 0.125, 0.125], ["Sr", "8b", 0.125, 0.125, 0.625], ["Sr", "16f", 0.125, 0.3717, 0.125], ["In", "32h", 0.0911, 0, 0.9464], ["In", "32h", 0.1242, 0.2507, 0.488], ["S", "32h", -0.0011, 0.0895, 0.9997], ["S", "32h", 0.006, 0.0016, 0.1565], ["S", "32h", 0.0014, 0.0888, 0.5], ["S", "32h", 0.0182, -0.0014, 0.6628]], "relaxed_in": "r²SCAN+rVV10", "starting_structure": "a measured one from the Crystallography Open Database"}, "ground_state": {"method": "r²SCAN+rVV10", "program": "dft", "energy_above_hull_meV_per_atom": 0, "band_gap_eV": 2.64, "magnetic_order": "none"}, "notes_on_the_results": {"notes": ["With 2% less and more volume (steps of 0.02 in ln V), and the shape and atoms relaxed, the pressure changes by +0.84 and −0.76 GPa, which is a bulk modulus of 40.1 GPa. Each 1% of volume changes a by 0.20%, b by 0.44% and c by 0.37%.", "The r²SCAN+rVV10 gap changes by +27 meV when squeezed and by −29 meV when stretched, so dE/d ln V is −1.39 eV and dE/dP is 34.7 meV per GPa.", "The least direct gap changes by +28 meV when squeezed and by −30 meV when stretched, so its dE/d ln V is −1.44 eV and its dE/dP is 36.0 meV per GPa."]}, "run_times": {"this_property": ["r²SCAN+rVV10 relaxation in a fixed cell, 6 runs (56 atoms, 3×3×3 k-mesh): from 23 s (1 step) to 67 s (4 steps) on 16 vCPUs (AMD EPYC), summing to 4.8 min.", "r²SCAN+rVV10 single point with band energies, 3 runs (56 atoms, 2×2×2 k-mesh, bands at 14 k-points): 23 to 29 s each on 16 vCPUs (AMD EPYC), summing to 80 s.", "Together these used 99 vCPU-minutes."]}}